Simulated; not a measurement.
{"formula": "BaGd2O4", "space_group": "Fd-3m", "property": "band gap", "method": {"name": "HSE06, without phonons or spin–orbit coupling", "program": "dft"}, "notes": ["HSE06 with spin–orbit coupling isn't set up here for magnets.", "The remaining notes are on the crystal's structure and ground state.", "r²SCAN can choose the wrong magnetic order, or give one to a crystal that really has none."], "caution": "The crystal's structure or ground state is in some doubt; see the notes after the results.", "values": {"band_gap_eV": 4.5, "gap_type": "indirect", "valence_top_at": "X", "conduction_bottom_at": "Γ", "least_direct_gap_eV": 4.89, "least_direct_gap_at": "Γ", "band_gap_with_spin_orbit_eV": null}, "structure": {"origin_choice": 2, "cell": {"a": 10.088}, "sites": [["Ba", "8a", 0.125, 0.125, 0.125], ["Gd", "16d", 0.5, 0.5, 0.5], ["O", "32e", 0.2698, 0.2698, 0.2698]], "relaxed_in": "r²SCAN", "starting_structure": "a calculated one from the Open Quantum Materials Database"}, "ground_state": {"method": "r²SCAN", "program": "dft", "energy_above_hull_meV_per_atom": 28, "band_gap_eV": 3.48, "magnetic_order": "antiferromagnetic"}, "notes_on_the_results": {"notes": ["The remaining notes are on the crystal's structure and ground state.", "The crystal lies 28 meV per atom above another structure of this formula, one from the Materials Project in space group Pnma."], "on_the_method": {"known_error": "In our tests on crystals other than halides to which it gave 4 to 6 eV, HSE06 missed 14 measured band gaps by 0.4 eV on average, nearly always too narrow, and 28 edges of absorption by as much, either way."}}, "run_times": {"this_property": ["HSE06 single point with band energies (14 atoms, 3×3×3 k-mesh, bands at 2 k-points, spin-polarised): 1.7 min on 16 vCPUs (AMD EPYC)."]}}